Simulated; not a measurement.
{"material": "amorphous SiO₂/largely crystalline HfO₂ with an oxide layer of 75% Sr and 25% Zr", "family": "dipole layers between amorphous silica and largely crystalline hafnia", "design": {"dopant": "Sr", "codopant": "Zr", "share": 25}, "added_cations_1e14_per_cm2": {"Sr": 5.44, "Zr": 1.81}, "method": "Learned potentials made this structure. NEP89 quenched the two films, and PET-MAD relaxed them, and then, with every mass set to 25 u, melted the middle of the stack at 5000 K, held it at 3200 K for 4.5 ps, cooled it to 1400 K in 9 ps and then to 100 K, and relaxed it. r²SCAN at 500 eV (PAW, Γ point, dipole correction) then relaxed it for up to 12 steps, towards 0.12 eV/Å. Atoms tagged 0 stayed where the potentials put them, and those tagged 2 moved as one body. The undoped stacks' and crystalline oxides' values were calculated beforehand in the DFT code, with the same PAW files. A threshold shift is the vacuum step of a blank, which is the same stack with a layer of HfO₂, less this stack's.", "check_against_measurements": "This method missed its check: for six elements, differences between mean shifts were 0.32 V off, where 0.25 was allowed and predicting no change gives 0.44. That supports a large change's direction, and not its size. The other quantities are unchecked. Measured with Sr alone, in other stacks: the most negative of five caps of unknown dose (Kirsch et al., Applied Physics Letters, 2008), whose shifts were 0.25 to 0.6 V in size (Sivasubramani et al., VLSI Symposium 2007). No measured shift was compared for Zr.", "limits": "There is no silicon channel, gate metal or fixed charge, and the layer was put at the interface by hand. The potentials have no explicit long-range electrostatics. PET-MAD's energies favour large dipoles more than r²SCAN's do, so it probably exaggerates differences between layers. The slab's free faces can set its gap. The melt's height is fixed by an assumed volume for each oxide, which the added thickness mostly repeats.", "note": "This is one small glass. Its step scatters from glass to glass by 0.6 to 1.2 V, depending on the layer, so only the mean of many is a prediction. A state's shares are as the DFT code divides it among the atoms, and another division would give other shares.", "zero_of_the_shifts": "The blank only adds HfO₂ to HfO₂, which should shift nothing, yet its vacuum step lies 0.26 ± 0.05 V from that of the stack with no layer, for an unknown cause. So the zero of these shifts is unsure by about that much, and those from the blank were mostly more negative than the measured ones.", "threshold_shift_of_all_cells_V": {"mean": -1.057, "standard_error": 0.075, "cells": 128, "mean_from_the_stack_with_no_layer": -0.793}, "r2SCAN": {"vacuum_step_hafnia_less_silica_eV": -1.44, "slab_gap_eV": 4.045, "highest_filled_state_shares": {"O": 0.94, "Si": 0.02, "Hf": 0.02, "Sr": 0.01, "Zr": 0.0}, "lowest_empty_state_shares": {"O": 0.41, "Si": 0.0, "Hf": 0.59, "Sr": 0.0, "Zr": 0.0}, "threshold_shift_V": 0.35, "largest_force_left_eV_per_angstrom": 0.088, "dopants": {"Sr": {"effective_coordination_number": 5.61, "oxygen_bond_angstrom": 2.554, "share_of_its_oxygens_on_Si": 0.46, "share_of_its_oxygens_on_Hf": 0.65}, "Zr": {"effective_coordination_number": 5.23, "oxygen_bond_angstrom": 2.094, "share_of_its_oxygens_on_Si": 0.55, "share_of_its_oxygens_on_Hf": 0.45}}, "Si_O_Si_bridges": 41, "oxygens_on_one_Si": 13, "O_O_bonds": 0}, "structure_from_the_learned_potentials": {"cell_angstrom": [10.5, 10.5, 29.0], "elements": "O O O Si O O Si Si O O O O O O Si O O Si Si O O O Si O O Si Si Si Si O O O Si Si O O O O O O O O O Si O Si O O O O O O Si Si Si O Si O Si O Si O O Si O Si Si O O O O O O O Hf Hf O O O Hf O O O Hf O Hf Hf O O O O Hf O Hf O O Hf O Hf O Hf O O Hf O Hf O O O O O O Hf O O O O Hf Hf Hf O O O O O Hf O Hf O O O Hf Hf Hf O O Hf O Hf O O O O O Sr O O O O Sr Zr O Sr O Sr O O O Zr Sr Sr O", "tags": "010101000100110001111001111100000010100001110011001100111000000011110011212111122111122221111111211112222122122221112211222111121211211221221121111111111111111111", "positions_angstrom": [[1.491, 1.993, 8.683], [3.314, 3.004, 10.538], [9.067, 2.102, 5.177], [5.935, 9.62, 10.702], [9.126, 8.83, 7.335], [2.868, 6.226, 12.112], [10.117, 4.784, 8.059], [3.852, 3.66, 6.346], [1.049, 8.034, 7.401], [9.146, 8.671, 12.419], [8.272, 7.332, 5.334], [5.706, 0.946, 7.904], [7.325, 2.284, 9.482], [0.426, 10.147, 8.698], [5.2, 6.271, 6.961], [8.322, 10.027, 5.139], [3.523, 3.583, 7.906], [0.797, 0.804, 9.764], [1.938, 5.078, 12.87], [0.67, 4.477, 12.005], [6.5, 9.341, 12.14], [2.605, 4.09, 5.434], [10.39, 8.672, 8.337], [10.118, 1.242, 10.693], [9.26, 6.234, 11.6], [7.116, 3.043, 10.92], [9.485, 0.871, 15.878], [9.785, 4.734, 11.194], [1.323, 4.971, 5.808], [8.034, 4.657, 5.531], [4.728, 7.453, 5.955], [4.507, 6.543, 8.408], [7.152, 0.854, 8.655], [3.943, 8.838, 6.251], [2.713, 7.728, 9.969], [4.949, 4.838, 6.256], [10.198, 4.73, 9.634], [9.481, 3.463, 7.355], [6.614, 1.457, 5.458], [8.233, 0.871, 7.436], [0.058, 4.29, 5.069], [7.165, 10.16, 9.726], [3.026, 3.977, 13.351], [4.025, 7.926, 9.053], [1.112, 4.947, 7.436], [1.286, 8.006, 5.789], [8.328, 1.814, 15.183], [2.075, 0.264, 10.638], [4.82, 10.1, 5.824], [6.773, 6.34, 7.222], [8.56, 3.704, 11.425], [9.963, 7.96, 9.745], [9.26, 3.594, 5.738], [5.319, 1.043, 6.314], [2.769, 2.86, 9.102], [5.069, 3.694, 17.14], [3.353, 0.046, 11.587], [9.29, 6.03, 7.419], [9.034, 8.709, 5.71], [0.013, 8.662, 5.061], [8.076, 6.075, 6.338], [2.578, 8.879, 5.4], [1.52, 6.485, 5.311], [8.101, 0.973, 5.813], [4.674, 0.165, 10.638], [2.49, 7.701, 11.562], [9.897, 7.745, 11.365], [0.925, 7.832, 11.94], [3.565, 8.89, 7.83], [4.25, 2.17, 5.918], [3.573, 1.164, 12.724], [6.609, 1.932, 11.995], [6.938, 5.364, 23.233], [9.996, 1.508, 17.327], [4.226, 5.601, 23.333], [4.504, 8.473, 16.372], [5.142, 3.521, 19.744], [5.223, 1.175, 16.543], [0.298, 5.452, 18.192], [4.343, 1.698, 23.372], [8.25, 0.249, 23.375], [2.777, 1.989, 18.034], [7.595, 4.175, 20.056], [9.917, 9.122, 19.778], [6.329, 8.57, 15.469], [7.008, 7.291, 22.546], [1.444, 3.557, 21.764], [5.304, 7.314, 23.766], [0.024, 3.481, 23.352], [5.967, 8.648, 17.988], [0.963, 10.292, 19.922], [1.34, 3.538, 18.151], [1.307, 5.782, 14.196], [4.759, 8.957, 19.576], [8.245, 1.362, 20.993], [4.274, 6.673, 15.581], [9.6, 9.071, 23.168], [2.61, 6.672, 20.301], [3.88, 5.169, 19.671], [1.623, 7.053, 16.397], [8.687, 1.733, 18.983], [8.066, 8.049, 23.939], [8.353, 6.174, 21.402], [9.216, 5.1, 22.927], [5.733, 1.947, 21.939], [4.801, 1.963, 18.334], [2.757, 2.107, 22.291], [4.936, 5.388, 21.518], [2.261, 3.834, 19.975], [2.372, 5.013, 22.77], [3.021, 10.49, 23.532], [8.525, 9.004, 21.458], [6.428, 3.869, 21.785], [8.115, 6.242, 18.234], [3.405, 9.45, 21.194], [9.951, 3.375, 19.1], [10.299, 6.76, 23.412], [4.216, 8.927, 23.002], [6.591, 4.66, 18.214], [7.791, 8.368, 16.791], [4.673, 3.648, 23.847], [5.534, 0.008, 23.493], [8.061, 3.288, 22.831], [8.527, 10.189, 18.873], [0.066, 7.188, 20.122], [9.31, 5.419, 19.647], [3.282, 8.523, 18.276], [9.427, 1.792, 22.709], [7.072, 2.343, 18.086], [0.248, 0.343, 23.32], [5.221, 0.338, 19.6], [6.489, 2.63, 15.818], [6.87, 0.108, 21.867], [1.506, 7.075, 18.463], [7.414, 4.366, 16.342], [2.919, 7.341, 23.228], [1.73, 0.211, 21.799], [8.741, 7.269, 15.429], [1.336, 6.818, 22.021], [5.841, 8.762, 21.599], [0.395, 1.854, 21.299], [0.078, 5.052, 21.37], [0.878, 8.787, 22.135], [5.353, 6.133, 18.817], [1.618, 10.39, 17.49], [5.898, 4.099, 11.106], [5.305, 8.319, 9.95], [2.776, 5.283, 17.924], [0.121, 8.521, 17.974], [9.639, 5.144, 15.966], [2.686, 5.514, 15.802], [0.331, 0.513, 15.045], [0.375, 8.464, 14.698], [8.766, 9.92, 16.116], [7.121, 7.507, 13.45], [1.496, 3.763, 16.178], [3.226, 9.006, 12.211], [3.186, 9.712, 15.69], [4.679, 2.941, 12.336], [3.082, 1.64, 15.083], [8.575, 0.542, 12.39], [5.325, 2.926, 14.242]]}, "structure_after_r2SCAN": {"cell_angstrom": [10.5, 10.5, 29.0], "elements": "O O O Si O O Si Si O O O O O O Si O O Si Si O O O Si O O Si Si Si Si O O O Si Si O O O O O O O O O Si O Si O O O O O O Si Si Si O Si O Si O Si O O Si O Si Si O O O O O O O Hf Hf O O O Hf O O O Hf O Hf Hf O O O O Hf O Hf O O Hf O Hf O Hf O O Hf O Hf O O O O O O Hf O O O O Hf Hf Hf O O O O O Hf O Hf O O O Hf Hf Hf O O Hf O Hf O O O O O Sr O O O O Sr Zr O Sr O Sr O O O Zr Sr Sr O", "tags": "010101000100110001111001111100000010100001110011001100111000000011110011212111122111122221111111211112222122122221112211222111121211211221221121111111111111111111", "positions_angstrom": [[1.491, 1.993, 8.683], [3.295, 3.028, 10.533], [9.067, 2.102, 5.177], [5.929, 9.612, 10.678], [9.126, 8.83, 7.335], [2.815, 6.168, 11.981], [10.117, 4.784, 8.059], [3.852, 3.66, 6.346], [1.049, 8.034, 7.401], [9.088, 8.572, 12.354], [8.272, 7.332, 5.334], [5.706, 0.946, 7.904], [7.34, 2.285, 9.458], [0.398, 10.148, 8.703], [5.2, 6.271, 6.961], [8.322, 10.027, 5.139], [3.523, 3.583, 7.906], [0.782, 0.811, 9.755], [1.929, 4.993, 12.742], [0.731, 4.281, 11.883], [6.479, 9.34, 12.12], [2.605, 4.09, 5.434], [10.39, 8.672, 8.337], [10.11, 1.262, 10.683], [9.366, 6.144, 11.609], [7.133, 3.001, 10.913], [9.548, 0.64, 15.626], [9.818, 4.634, 11.172], [1.323, 4.971, 5.808], [8.034, 4.657, 5.531], [4.728, 7.453, 5.955], [4.507, 6.543, 8.408], [7.152, 0.854, 8.655], [3.943, 8.838, 6.251], [2.677, 7.726, 9.914], [4.949, 4.838, 6.256], [10.192, 4.693, 9.617], [9.481, 3.463, 7.355], [6.614, 1.457, 5.458], [8.233, 0.871, 7.436], [0.058, 4.29, 5.069], [7.162, 10.146, 9.707], [3.063, 3.999, 13.342], [4.017, 7.921, 9.043], [1.112, 4.947, 7.436], [1.286, 8.006, 5.789], [8.383, 1.591, 14.957], [2.056, 0.236, 10.606], [4.82, 10.1, 5.824], [6.773, 6.34, 7.222], [8.567, 3.658, 11.444], [9.963, 7.903, 9.712], [9.26, 3.594, 5.738], [5.319, 1.043, 6.314], [2.759, 2.869, 9.098], [5.054, 3.331, 16.958], [3.347, 0.002, 11.525], [9.29, 6.03, 7.419], [9.034, 8.709, 5.71], [0.013, 8.662, 5.061], [8.076, 6.075, 6.338], [2.578, 8.879, 5.4], [1.52, 6.485, 5.311], [8.101, 0.973, 5.813], [4.662, 0.149, 10.575], [2.469, 7.675, 11.504], [9.901, 7.682, 11.326], [0.918, 7.852, 11.908], [3.565, 8.89, 7.83], [4.25, 2.17, 5.918], [3.56, 1.118, 12.657], [6.615, 1.857, 11.939], [6.834, 4.943, 22.998], [10.016, 1.16, 17.134], [4.122, 5.18, 23.098], [4.454, 8.185, 16.17], [5.055, 3.115, 19.534], [5.194, 0.84, 16.308], [0.223, 5.059, 17.964], [4.239, 1.277, 23.137], [8.146, -0.172, 23.14], [2.727, 1.631, 17.753], [7.504, 3.765, 19.85], [9.786, 8.675, 19.525], [6.278, 8.457, 15.314], [6.904, 6.87, 22.312], [1.34, 3.136, 21.529], [5.2, 6.893, 23.531], [-0.08, 3.06, 23.117], [5.908, 8.282, 17.808], [0.793, 9.88, 19.7], [1.237, 3.155, 17.881], [1.208, 5.656, 14.024], [4.671, 8.528, 19.363], [8.164, 0.894, 20.72], [4.233, 6.394, 15.368], [9.496, 8.65, 22.933], [2.525, 6.261, 20.075], [3.775, 4.747, 19.444], [1.585, 6.716, 16.217], [8.638, 1.312, 18.742], [7.963, 7.628, 23.704], [8.249, 5.753, 21.167], [9.112, 4.68, 22.692], [5.629, 1.526, 21.704], [4.748, 1.568, 18.108], [2.653, 1.686, 22.056], [4.832, 4.967, 21.283], [2.136, 3.428, 19.728], [2.268, 4.592, 22.535], [2.917, 10.069, 23.297], [8.421, 8.583, 21.223], [6.324, 3.448, 21.55], [8.036, 5.884, 18.115], [3.293, 9.047, 20.961], [9.85, 2.981, 18.88], [10.195, 6.34, 23.178], [4.112, 8.506, 22.767], [6.524, 4.333, 18.046], [7.75, 8.262, 16.64], [4.569, 3.227, 23.612], [5.43, -0.413, 23.258], [7.957, 2.867, 22.596], [8.413, 9.703, 18.48], [-0.021, 6.781, 19.903], [9.231, 5.007, 19.433], [3.203, 8.151, 18.06], [9.324, 1.372, 22.474], [7.032, 1.922, 17.879], [0.144, -0.078, 23.085], [5.117, -0.072, 19.37], [6.481, 2.32, 15.655], [6.766, -0.313, 21.632], [1.436, 6.673, 18.236], [7.418, 4.018, 16.222], [2.815, 6.92, 22.993], [1.626, -0.21, 21.564], [8.629, 7.047, 15.332], [1.232, 6.397, 21.786], [5.737, 8.341, 21.364], [0.283, 1.439, 21.063], [-0.017, 4.637, 21.146], [0.774, 8.366, 21.9], [5.233, 5.768, 18.623], [1.562, 10.007, 17.34], [5.921, 4.061, 11.106], [5.296, 8.302, 9.943], [2.714, 4.885, 17.678], [0.032, 8.114, 17.737], [9.57, 4.916, 15.745], [2.658, 5.19, 15.563], [0.42, 0.343, 14.823], [0.315, 8.218, 14.596], [8.84, 9.675, 15.753], [7.083, 7.406, 13.328], [1.418, 3.449, 15.917], [3.246, 8.959, 12.144], [3.093, 9.397, 15.525], [4.682, 2.881, 12.296], [2.941, 1.351, 14.974], [8.574, 0.46, 12.385], [5.322, 2.821, 14.149]]}, "run_times": ["melt and quench of 2 cells with the learned potential PET-MAD, 64 runs (162 atoms): 3,407 to 6,170 s each on 4 vCPUs (AMD EPYC).", "r²SCAN relaxation, 128 runs (162 atoms): 111 to 1,262 s each on 16 vCPUs (AMD EPYC, Intel Xeon).", "HSE06 single point, 4 runs (162 atoms): 439 to 702 s each on 16 vCPUs (AMD EPYC)."]}